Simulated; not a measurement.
{"series": "A molecule breaks one of a surface atom's bonds (the etchant: HF; the proton's relay: none; the surface: Ge(100)-(2×1), with one OH and one H on each dimer, and every OH on the same side of the row; the site: 2; the atom's end groups: (OH); the atom's bonds to the solid: 3; the kind of bond: one to the solid)", "what_changes": "the bond", "about": "These values are gathered from the members' own records, and the series may have further members that aren't given here. A pair of members is compared in the methods that have both. The methods disagree on it if two put it in opposite orders, each by more than any stated margin, and it's otherwise too close to tell if one is within that margin. Signs are counted likewise. A percentage is null where the mean size is within the margin. Agreement between methods doesn't show that they're right.", "quantities": [{"quantity": "the barrier from the lowest earlier minimum on the surface to the saddle, in eV", "methods_and_checks": ["Plane-wave PAW DFT on slabs in VASP 6.6.1, with no zero-point terms. A learned potential proposed the structures, r²SCAN+rVV10 converged them, and any other method is a single point on those. Where 17 saddles from the same search were set against experiments, mostly for small molecules on silicon and metals, r²SCAN+rVV10's energy from the gas was off by 0.38 eV on average (70% of their mean size), and too low in 16. Against seven measured activation energies of eliminations from silanes, halodisilanes and germanes in the gas, r²SCAN+rVV10 with zero-point terms was off by 0.18 eV on average (8%), and missed our mark on the changes between like reactions (0.28 eV off, or about 100% of their mean size). On those molecules ωB97M-V (7%) and CCSD(T) (5%) met our marks. The highest step of one atom's removal didn't predict the measured activation energies of eight whole etches of Si and SiO₂, and missed our mark. Three of those, all by halogens or their atoms, had a stage for which no path to a stable product was found, and the other five were off by 0.8 eV on average (about 80%). These checks, and any counts of repeated searches, are from calculations in our DFT code, another code. The quickest 26 of 28 steps that were searched afresh in both codes had the same sort of outcome, though in one a search found only a part of the path. Their r²SCAN+rVV10 barriers and other energies differed by a mean 0.018 eV (under 2%), and by at most 0.05 eV but for two reaction energies (0.13 and 0.28 eV), whose searches probably found different products. The other 2 weren't compared. RPBE has no dispersion term, so can put a state that dispersion binds, as it does a large adsorbed molecule, far too high. The methods' agreement is therefore also counted without it. A value “on a cluster” is a hybrid's on the slab, corrected to the named method on a cluster that is cut from it, and so isn't independent of that hybrid's."], "members": [{"member": "to *Ge (a back bond)", "r²SCAN+rVV10": 1.84, "HSE06-D3(BJ)": 1.99, "rev-vdW-DF2": 1.74, "RPBE": 1.85, "ωB97M-V on a cluster": 2.01}, {"member": "to *GeH (a dimer bond)", "r²SCAN+rVV10": 1.75, "HSE06-D3(BJ)": 1.83, "rev-vdW-DF2": 1.6, "RPBE": 1.69, "ωB97M-V on a cluster": 1.86}], "agreement": {"margin": 0.03, "all methods but RPBE and ωB97M-V on a cluster": {"on_each_member's_sign": {"agree": 2, "disagree": 0}, "on_each_pair's_order": {"agree": 1, "disagree": 0}}, "all methods": {"on_each_member's_sign": {"agree": 2, "disagree": 0}, "on_each_pair's_order": {"agree": 1, "disagree": 0}}, "HSE06-D3(BJ) against r²SCAN+rVV10": {"on_each_member's_sign": {"agree": 2, "disagree": 0}, "on_each_pair's_order": {"agree": 1, "disagree": 0}, "mean_difference": 0.115, "mean_absolute_difference_as_percent_of_the_mean_size": 6.4, "mean_absolute_difference_in_changes_between_members_as_percent_of_their_mean_size": 77.8}, "rev-vdW-DF2 against r²SCAN+rVV10": {"on_each_member's_sign": {"agree": 2, "disagree": 0}, "on_each_pair's_order": {"agree": 1, "disagree": 0}, "mean_difference": -0.125, "mean_absolute_difference_as_percent_of_the_mean_size": 7.0, "mean_absolute_difference_in_changes_between_members_as_percent_of_their_mean_size": 55.6}, "RPBE against r²SCAN+rVV10": {"on_each_member's_sign": {"agree": 2, "disagree": 0}, "on_each_pair's_order": {"agree": 1, "disagree": 0}, "mean_difference": -0.025, "mean_absolute_difference_as_percent_of_the_mean_size": 1.9, "mean_absolute_difference_in_changes_between_members_as_percent_of_their_mean_size": 77.8}, "ωB97M-V on a cluster against r²SCAN+rVV10": {"on_each_member's_sign": {"agree": 2, "disagree": 0}, "on_each_pair's_order": {"agree": 1, "disagree": 0}, "mean_difference": 0.14, "mean_absolute_difference_as_percent_of_the_mean_size": 7.8, "mean_absolute_difference_in_changes_between_members_as_percent_of_their_mean_size": 66.7}}}, {"quantity": "the largest rise on the whole way from the reactants to the products, any desorption included, in eV", "methods_and_checks": ["Plane-wave PAW DFT on slabs in VASP 6.6.1, with no zero-point terms. A learned potential proposed the structures, r²SCAN+rVV10 converged them, and any other method is a single point on those. Where 17 saddles from the same search were set against experiments, mostly for small molecules on silicon and metals, r²SCAN+rVV10's energy from the gas was off by 0.38 eV on average (70% of their mean size), and too low in 16. Against seven measured activation energies of eliminations from silanes, halodisilanes and germanes in the gas, r²SCAN+rVV10 with zero-point terms was off by 0.18 eV on average (8%), and missed our mark on the changes between like reactions (0.28 eV off, or about 100% of their mean size). On those molecules ωB97M-V (7%) and CCSD(T) (5%) met our marks. The highest step of one atom's removal didn't predict the measured activation energies of eight whole etches of Si and SiO₂, and missed our mark. Three of those, all by halogens or their atoms, had a stage for which no path to a stable product was found, and the other five were off by 0.8 eV on average (about 80%). These checks, and any counts of repeated searches, are from calculations in our DFT code, another code. The quickest 26 of 28 steps that were searched afresh in both codes had the same sort of outcome, though in one a search found only a part of the path. Their r²SCAN+rVV10 barriers and other energies differed by a mean 0.018 eV (under 2%), and by at most 0.05 eV but for two reaction energies (0.13 and 0.28 eV), whose searches probably found different products. The other 2 weren't compared. RPBE has no dispersion term, so can put a state that dispersion binds, as it does a large adsorbed molecule, far too high. The methods' agreement is therefore also counted without it. A value “on a cluster” is a hybrid's on the slab, corrected to the named method on a cluster that is cut from it, and so isn't independent of that hybrid's."], "members": [{"member": "to *Ge (a back bond)", "r²SCAN+rVV10": 1.84, "HSE06-D3(BJ)": 1.99, "rev-vdW-DF2": 1.74, "RPBE": 1.85, "ωB97M-V on a cluster": 2.01}, {"member": "to *GeH (a dimer bond)", "r²SCAN+rVV10": 1.75, "HSE06-D3(BJ)": 1.83, "rev-vdW-DF2": 1.6, "RPBE": 1.69, "ωB97M-V on a cluster": 1.86}], "agreement": {"margin": 0.03, "all methods but RPBE and ωB97M-V on a cluster": {"on_each_member's_sign": {"agree": 2, "disagree": 0}, "on_each_pair's_order": {"agree": 1, "disagree": 0}}, "all methods": {"on_each_member's_sign": {"agree": 2, "disagree": 0}, "on_each_pair's_order": {"agree": 1, "disagree": 0}}, "HSE06-D3(BJ) against r²SCAN+rVV10": {"on_each_member's_sign": {"agree": 2, "disagree": 0}, "on_each_pair's_order": {"agree": 1, "disagree": 0}, "mean_difference": 0.115, "mean_absolute_difference_as_percent_of_the_mean_size": 6.4, "mean_absolute_difference_in_changes_between_members_as_percent_of_their_mean_size": 77.8}, "rev-vdW-DF2 against r²SCAN+rVV10": {"on_each_member's_sign": {"agree": 2, "disagree": 0}, "on_each_pair's_order": {"agree": 1, "disagree": 0}, "mean_difference": -0.125, "mean_absolute_difference_as_percent_of_the_mean_size": 7.0, "mean_absolute_difference_in_changes_between_members_as_percent_of_their_mean_size": 55.6}, "RPBE against r²SCAN+rVV10": {"on_each_member's_sign": {"agree": 2, "disagree": 0}, "on_each_pair's_order": {"agree": 1, "disagree": 0}, "mean_difference": -0.025, "mean_absolute_difference_as_percent_of_the_mean_size": 1.9, "mean_absolute_difference_in_changes_between_members_as_percent_of_their_mean_size": 77.8}, "ωB97M-V on a cluster against r²SCAN+rVV10": {"on_each_member's_sign": {"agree": 2, "disagree": 0}, "on_each_pair's_order": {"agree": 1, "disagree": 0}, "mean_difference": 0.14, "mean_absolute_difference_as_percent_of_the_mean_size": 7.8, "mean_absolute_difference_in_changes_between_members_as_percent_of_their_mean_size": 66.7}}}, {"quantity": "the saddle's energy from the gas, in eV", "methods_and_checks": ["Plane-wave PAW DFT on slabs in VASP 6.6.1, with no zero-point terms. A learned potential proposed the structures, r²SCAN+rVV10 converged them, and any other method is a single point on those. Where 17 saddles from the same search were set against experiments, mostly for small molecules on silicon and metals, r²SCAN+rVV10's energy from the gas was off by 0.38 eV on average (70% of their mean size), and too low in 16. Against seven measured activation energies of eliminations from silanes, halodisilanes and germanes in the gas, r²SCAN+rVV10 with zero-point terms was off by 0.18 eV on average (8%), and missed our mark on the changes between like reactions (0.28 eV off, or about 100% of their mean size). On those molecules ωB97M-V (7%) and CCSD(T) (5%) met our marks. The highest step of one atom's removal didn't predict the measured activation energies of eight whole etches of Si and SiO₂, and missed our mark. Three of those, all by halogens or their atoms, had a stage for which no path to a stable product was found, and the other five were off by 0.8 eV on average (about 80%). These checks, and any counts of repeated searches, are from calculations in our DFT code, another code. The quickest 26 of 28 steps that were searched afresh in both codes had the same sort of outcome, though in one a search found only a part of the path. Their r²SCAN+rVV10 barriers and other energies differed by a mean 0.018 eV (under 2%), and by at most 0.05 eV but for two reaction energies (0.13 and 0.28 eV), whose searches probably found different products. The other 2 weren't compared. RPBE has no dispersion term, so can put a state that dispersion binds, as it does a large adsorbed molecule, far too high. The methods' agreement is therefore also counted without it. A value “on a cluster” is a hybrid's on the slab, corrected to the named method on a cluster that is cut from it, and so isn't independent of that hybrid's."], "members": [{"member": "to *Ge (a back bond)", "r²SCAN+rVV10": 1.01, "HSE06-D3(BJ)": 1.25, "rev-vdW-DF2": 0.95, "RPBE": 1.4, "ωB97M-V on a cluster": 1.27}, {"member": "to *GeH (a dimer bond)", "r²SCAN+rVV10": 0.93, "HSE06-D3(BJ)": 1.09, "rev-vdW-DF2": 0.81, "RPBE": 1.2, "ωB97M-V on a cluster": 1.14}], "agreement": {"margin": 0.03, "all methods but RPBE and ωB97M-V on a cluster": {"on_each_member's_sign": {"agree": 2, "disagree": 0}, "on_each_pair's_order": {"agree": 1, "disagree": 0}}, "all methods": {"on_each_member's_sign": {"agree": 2, "disagree": 0}, "on_each_pair's_order": {"agree": 1, "disagree": 0}}, "HSE06-D3(BJ) against r²SCAN+rVV10": {"on_each_member's_sign": {"agree": 2, "disagree": 0}, "on_each_pair's_order": {"agree": 1, "disagree": 0}, "mean_difference": 0.2, "mean_absolute_difference_as_percent_of_the_mean_size": 20.6, "mean_absolute_difference_in_changes_between_members_as_percent_of_their_mean_size": 100.0}, "rev-vdW-DF2 against r²SCAN+rVV10": {"on_each_member's_sign": {"agree": 2, "disagree": 0}, "on_each_pair's_order": {"agree": 1, "disagree": 0}, "mean_difference": -0.09, "mean_absolute_difference_as_percent_of_the_mean_size": 9.3, "mean_absolute_difference_in_changes_between_members_as_percent_of_their_mean_size": 75.0}, "RPBE against r²SCAN+rVV10": {"on_each_member's_sign": {"agree": 2, "disagree": 0}, "on_each_pair's_order": {"agree": 1, "disagree": 0}, "mean_difference": 0.33, "mean_absolute_difference_as_percent_of_the_mean_size": 34.0, "mean_absolute_difference_in_changes_between_members_as_percent_of_their_mean_size": 150.0}, "ωB97M-V on a cluster against r²SCAN+rVV10": {"on_each_member's_sign": {"agree": 2, "disagree": 0}, "on_each_pair's_order": {"agree": 1, "disagree": 0}, "mean_difference": 0.235, "mean_absolute_difference_as_percent_of_the_mean_size": 24.2, "mean_absolute_difference_in_changes_between_members_as_percent_of_their_mean_size": 62.5}}}, {"quantity": "the adsorption energy, in eV", "methods_and_checks": ["Plane-wave PAW DFT on slabs in VASP 6.6.1, with no zero-point terms. A learned potential proposed the structures, r²SCAN+rVV10 converged them, and any other method is a single point on those. Where 17 saddles from the same search were set against experiments, mostly for small molecules on silicon and metals, r²SCAN+rVV10's energy from the gas was off by 0.38 eV on average (70% of their mean size), and too low in 16. Against seven measured activation energies of eliminations from silanes, halodisilanes and germanes in the gas, r²SCAN+rVV10 with zero-point terms was off by 0.18 eV on average (8%), and missed our mark on the changes between like reactions (0.28 eV off, or about 100% of their mean size). On those molecules ωB97M-V (7%) and CCSD(T) (5%) met our marks. The highest step of one atom's removal didn't predict the measured activation energies of eight whole etches of Si and SiO₂, and missed our mark. Three of those, all by halogens or their atoms, had a stage for which no path to a stable product was found, and the other five were off by 0.8 eV on average (about 80%). These checks, and any counts of repeated searches, are from calculations in our DFT code, another code. The quickest 26 of 28 steps that were searched afresh in both codes had the same sort of outcome, though in one a search found only a part of the path. Their r²SCAN+rVV10 barriers and other energies differed by a mean 0.018 eV (under 2%), and by at most 0.05 eV but for two reaction energies (0.13 and 0.28 eV), whose searches probably found different products. The other 2 weren't compared. RPBE has no dispersion term, so can put a state that dispersion binds, as it does a large adsorbed molecule, far too high. The methods' agreement is therefore also counted without it. A value “on a cluster” is a hybrid's on the slab, corrected to the named method on a cluster that is cut from it, and so isn't independent of that hybrid's."], "members": [{"member": "to *Ge (a back bond)", "r²SCAN+rVV10": -0.83, "HSE06-D3(BJ)": -0.75, "rev-vdW-DF2": -0.79, "RPBE": -0.45, "ωB97M-V on a cluster": -0.74}, {"member": "to *GeH (a dimer bond)", "r²SCAN+rVV10": -0.82, "HSE06-D3(BJ)": -0.74, "rev-vdW-DF2": -0.79, "RPBE": -0.49, "ωB97M-V on a cluster": -0.72}], "agreement": {"margin": 0.03, "all methods but RPBE and ωB97M-V on a cluster": {"on_each_member's_sign": {"agree": 2, "disagree": 0}, "on_each_pair's_order": {"agree": 0, "disagree": 0, "too_close_to_tell": 1}}, "all methods": {"on_each_member's_sign": {"agree": 2, "disagree": 0}, "on_each_pair's_order": {"agree": 0, "disagree": 0, "too_close_to_tell": 1}}, "HSE06-D3(BJ) against r²SCAN+rVV10": {"on_each_member's_sign": {"agree": 2, "disagree": 0}, "on_each_pair's_order": {"agree": 0, "disagree": 0, "too_close_to_tell": 1}, "mean_difference": 0.08, "mean_absolute_difference_as_percent_of_the_mean_size": 9.7, "mean_absolute_difference_in_changes_between_members_as_percent_of_their_mean_size": null}, "rev-vdW-DF2 against r²SCAN+rVV10": {"on_each_member's_sign": {"agree": 2, "disagree": 0}, "on_each_pair's_order": {"agree": 0, "disagree": 0, "too_close_to_tell": 1}, "mean_difference": 0.035, "mean_absolute_difference_as_percent_of_the_mean_size": 4.2, "mean_absolute_difference_in_changes_between_members_as_percent_of_their_mean_size": null}, "RPBE against r²SCAN+rVV10": {"on_each_member's_sign": {"agree": 2, "disagree": 0}, "on_each_pair's_order": {"agree": 0, "disagree": 0, "too_close_to_tell": 1}, "mean_difference": 0.355, "mean_absolute_difference_as_percent_of_the_mean_size": 43.0, "mean_absolute_difference_in_changes_between_members_as_percent_of_their_mean_size": null}, "ωB97M-V on a cluster against r²SCAN+rVV10": {"on_each_member's_sign": {"agree": 2, "disagree": 0}, "on_each_pair's_order": {"agree": 0, "disagree": 0, "too_close_to_tell": 1}, "mean_difference": 0.095, "mean_absolute_difference_as_percent_of_the_mean_size": 11.5, "mean_absolute_difference_in_changes_between_members_as_percent_of_their_mean_size": null}}}, {"quantity": "the reaction energy, in eV", "methods_and_checks": ["Plane-wave PAW DFT on slabs in VASP 6.6.1, with no zero-point terms. A learned potential proposed the structures, r²SCAN+rVV10 converged them, and any other method is a single point on those. Where 17 saddles from the same search were set against experiments, mostly for small molecules on silicon and metals, r²SCAN+rVV10's energy from the gas was off by 0.38 eV on average (70% of their mean size), and too low in 16. Against seven measured activation energies of eliminations from silanes, halodisilanes and germanes in the gas, r²SCAN+rVV10 with zero-point terms was off by 0.18 eV on average (8%), and missed our mark on the changes between like reactions (0.28 eV off, or about 100% of their mean size). On those molecules ωB97M-V (7%) and CCSD(T) (5%) met our marks. The highest step of one atom's removal didn't predict the measured activation energies of eight whole etches of Si and SiO₂, and missed our mark. Three of those, all by halogens or their atoms, had a stage for which no path to a stable product was found, and the other five were off by 0.8 eV on average (about 80%). These checks, and any counts of repeated searches, are from calculations in our DFT code, another code. The quickest 26 of 28 steps that were searched afresh in both codes had the same sort of outcome, though in one a search found only a part of the path. Their r²SCAN+rVV10 barriers and other energies differed by a mean 0.018 eV (under 2%), and by at most 0.05 eV but for two reaction energies (0.13 and 0.28 eV), whose searches probably found different products. The other 2 weren't compared. RPBE has no dispersion term, so can put a state that dispersion binds, as it does a large adsorbed molecule, far too high. The methods' agreement is therefore also counted without it. A value “on a cluster” is a hybrid's on the slab, corrected to the named method on a cluster that is cut from it, and so isn't independent of that hybrid's."], "members": [{"member": "to *Ge (a back bond)", "note": "It's to the lowest product found, which is at another bond or site than the path. The path's own is -0.13 eV in r²SCAN+rVV10. ", "r²SCAN+rVV10": -0.2, "HSE06-D3(BJ)": 0.05, "rev-vdW-DF2": -0.11, "RPBE": 0.29}, {"member": "to *GeH (a dimer bond)", "note": "It's to the lowest product found. The path's own is -0.59 eV in r²SCAN+rVV10. ", "r²SCAN+rVV10": -0.65, "HSE06-D3(BJ)": -0.47, "rev-vdW-DF2": -0.52, "RPBE": -0.11}], "agreement": {"margin": 0.03, "all methods but RPBE": {"on_each_member's_sign": {"agree": 1, "disagree": 1}, "on_each_pair's_order": {"agree": 1, "disagree": 0}}, "all methods": {"on_each_member's_sign": {"agree": 1, "disagree": 1}, "on_each_pair's_order": {"agree": 1, "disagree": 0}}, "HSE06-D3(BJ) against r²SCAN+rVV10": {"on_each_member's_sign": {"agree": 1, "disagree": 1}, "on_each_pair's_order": {"agree": 1, "disagree": 0}, "mean_difference": 0.215, "mean_absolute_difference_as_percent_of_the_mean_size": 50.6, "mean_absolute_difference_in_changes_between_members_as_percent_of_their_mean_size": 15.6}, "rev-vdW-DF2 against r²SCAN+rVV10": {"on_each_member's_sign": {"agree": 2, "disagree": 0}, "on_each_pair's_order": {"agree": 1, "disagree": 0}, "mean_difference": 0.11, "mean_absolute_difference_as_percent_of_the_mean_size": 25.9, "mean_absolute_difference_in_changes_between_members_as_percent_of_their_mean_size": 8.9}, "RPBE against r²SCAN+rVV10": {"on_each_member's_sign": {"agree": 1, "disagree": 1}, "on_each_pair's_order": {"agree": 1, "disagree": 0}, "mean_difference": 0.515, "mean_absolute_difference_as_percent_of_the_mean_size": 121.2, "mean_absolute_difference_in_changes_between_members_as_percent_of_their_mean_size": 11.1}}}]}